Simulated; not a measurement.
{"formula": "SrMg2Sb2", "space_group": "P-3m1", "property": "point defect", "of": {"defect": "La on Sr's site"}, "method": {"name": "r²SCAN+rVV10 supercell at one k-point, searched from several starting structures in PBEsol, corrected for its size, and set against HSE06's band edges", "program": "VASP 6.6.1, with our DFT code for the band edges and the permittivity, and pydefect 0.10.1 for the correction"}, "notes": ["Charges from +1 to −1 were calculated, in a supercell of 50 atoms whose images lie 11.3 Å apart. There, at one mean-value k-point, away from Γ, VASP relaxed ten defect structures with PBEsol, and then, with r²SCAN+rVV10, the best at each charge that the defect held. A relaxation stops, often at its first step in the second functional, once it is predicted to gain under 4 meV more in the first or 8 meV in the second, and that gain is counted. One that runs out of steps may have up to 50 meV left. The size correction (after Kumagai and Oba) uses a static permittivity of 13.2 to 14.6 by axis.", "Only the nearest neighbours are listed, so longer bonds may be left out.", "The remaining notes are on the crystal's structure and ground state.", "The gap in r²SCAN+rVV10 is typically 20 to 30% too narrow, by our tests.", "With spin–orbit coupling a gap in r²SCAN+rVV10 is usually too narrow, so it needn't be nearer the real one than the gap without."], "caution": "Some of these results are doubtful; see the notes after them.", "values": {"host_band_gap_eV": 1.5, "stable_charges": [1, 0], "transition_levels": [{"charges": "+1/0", "above_valence_band_eV": 1.48, "below_conduction_band_eV": 0.02, "kind": "shallow donor"}], "formation_energy_with_fermi_level_at_valence_band_top_eV": {"+1": -1.11, "0": 0.36}, "formation_energy_with_fermi_level_in_mid_gap_eV": -0.36, "growth_for_these_energies": {"favours_the_defect": "most", "chemical_potentials_from_elements_at_0_K_eV": {"La": -1.8, "Sr": -2.19}, "in_equilibrium_with": ["solid LaMg₂Sb₂ from Alexandria"]}}, "structure": {"cell": {"a": 4.708, "c": 7.821}, "sites": [["Sr", "1a", 0, 0, 0], ["Mg", "2d", "1/3", "2/3", 0.3723], ["Sb", "2d", "1/3", "2/3", 0.7429]], "relaxed_in": "r²SCAN+rVV10", "starting_structure": "a measured one from the Crystallography Open Database"}, "ground_state": {"method": "r²SCAN+rVV10", "program": "our DFT code", "energy_above_hull_meV_per_atom": 0, "magnetic_order": "none"}, "notes_on_the_results": {"notes": ["Aligned by the mean electrostatic potential, HSE06's valence-band top lies 0.18 eV below r²SCAN+rVV10's, and its conduction-band bottom 0.04 eV above r²SCAN+rVV10's, whose gap is 1.28 eV with the supercell's settings. These values leave out spin–orbit coupling, which narrows the ground state's gap by 0.21 eV. Unless it is said below, a deep level stays put while those edges move, so its depth changes by that edge's shift.", "The level (+1/0) is shallow: no deeper state of its electron was found by a search that began in PBEsol, and a hydrogen-like model with a calculated band mass of 0.32 free-electron masses binds it by roughly 0.023 eV.", "At a charge of +1, it has 6 Sb at 3.32 Å and 6 Mg at 3.99 Å, where Sr had 6 Sb at 3.38 Å and 6 Mg at 3.98 Å.", "Where La has a partly filled d or f shell, its levels are less sure, since r²SCAN misplaces such a shell. At a charge of −1 the extra electrons spread widely from each of the search's usual starting structures that settled in PBEsol, whose conduction band lies too low. So four distorted starting structures were relaxed again at a k-point where that band lies 0.38 eV higher. None gave a settled structure with those electrons localised in the gap. A DX centre isn't ruled out.", "With the Fermi level less than 1.11 eV above the valence-band top its energy is below zero, so it would form until it had pushed the Fermi level back."], "on_the_method": {"known_error": "Twenty donors' levels were 0.15 eV from measured ones on average, but the seven deeper than 0.1 eV were 0.4 off and the worst 1.4; formation energies were 0.5 eV off for Schottky and Frenkel pairs, nearly all in halides, and a like calculation of neutral oxygen vacancies was 0.8 eV off."}}, "run_times": {"this_property": ["Our DFT code, r²SCAN single point, 2 runs (5 atoms): 5 s (75 k-points) and 7 s (288 k-points) on 4 vCPUs (AMD EPYC).", "Our DFT code, r²SCAN single point with band energies, 2 runs (5 atoms, 75 k-points): 6 s (bands at 22 k-points) and 9 s (bands at 68 k-points) on 4 vCPUs (AMD EPYC).", "Our DFT code, HSE06 single point with band energies (5 atoms, 144 k-points, bands at 1 k-point): 16 s on 16 vCPUs (AMD EPYC).", "Our DFT code, r²SCAN single point with band energies (5 atoms, 144 k-points, bands at 4 k-points): 3 s on 4 vCPUs (AMD EPYC).", "Our DFT code, r²SCAN DFPT Γ-point phonons, permittivity and Born charges with their ground state (5 atoms, 144 k-points, 405-point k-mesh for the density and further k-points of its own for the field's response): 48 s on 16 vCPUs (Intel Xeon).", "pydefect, finite-size charge corrections, 9 runs: 2 to 3 s each on 4 vCPUs (AMD EPYC), summing to 20 s.", "Its runs, timed or not, include those on the perfect crystal, and any on an element, but not those behind its hull of competing phases."]}}